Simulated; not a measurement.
{"formula": "BaCu2O2", "space_group": "I4_1/amd", "property": "point defect", "of": {"defect": "interstitial Cu"}, "method": {"name": "DD-RSH-CAM supercell at one k-point, with the atoms held where r²SCAN left them after a search in PBEsol, and corrected for its size", "program": "VASP 6.6.1, with our DFT code for the band gap and the permittivities, and pydefect 0.10.1 for the correction", "known_error": "This sort of defect wasn't checked systematically, but donors' levels deeper than 0.1 eV were 0.4 eV from measured ones on average, and anion vacancies' 0.2 eV."}, "notes": ["Charges from +3 to −3 were calculated, in a supercell of 50 atoms whose images lie 10.0 Å apart. There, at one mean-value k-point, away from Γ, VASP relaxed 13 defect structures with PBEsol, and then, with r²SCAN, the best at each charge that the defect held. A relaxation stops, often at its first step in the second functional, once it is predicted to gain under 4 meV more in the first or 8 meV in the second, and that gain is counted. One that runs out of steps may have up to 50 meV left. The size correction (after Kumagai and Oba) uses a static permittivity of 11.0 to 16.5 by axis.", "Where Cu has a partly filled d or f shell, its levels are less sure, since its structures and spins are r²SCAN's, and a hybrid too can misplace such a shell.", "Each charge's spin was chosen in PBEsol, at a k-point that splits degenerate levels, so a higher one may be the true one. Only its likeliest places were calculated, so a lower one may have been missed. Only the nearest neighbours are listed, so longer bonds may be left out.", "The remaining notes are on the crystal's structure and ground state.", "r²SCAN puts Cu's and Ag's filled d levels too high, so such a compound's gap is typically 0.8 to 1.5 eV too narrow, and can close."], "caution": "Some of these results are doubtful; see the notes after them.", "values": {"host_band_gap_eV": 3.52, "stable_charges": null, "transition_levels": [{"charges": "+1/-1", "above_valence_band_eV": null, "below_conduction_band_eV": null}]}, "structure": {"origin_choice": 2, "cell": {"a": 5.729, "c": 10.033}, "sites": [["Ba", "4a", 0, 0.75, 0.125], ["Cu", "8d", 0, 0, 0.5], ["O", "8e", 0, 0.25, 0.1372]], "relaxed_in": "r²SCAN", "starting_structure": "a measured one from the Crystallography Open Database"}, "ground_state": {"method": "r²SCAN", "program": "our DFT code", "energy_above_hull_meV_per_atom": 0, "magnetic_order": "none"}, "notes_on_the_results": {"notes": ["VASP then ran DD-RSH-CAM on five of the defect's structures and on the perfect cell, with the atoms held. Those are the states that were stable in r²SCAN or might become so, and the hybrid hasn't tested any other charge. The valence-band top is the perfect cell's highest level, moved by r²SCAN's step from its k-point to the true top, and the gap of 3.5 eV is DD-RSH-CAM's by our DFT code. DD-RSH-CAM's share of exact exchange falls from 100% at short range to 18% at long range, which is the inverse of the crystal's electronic permittivity, and is half way between at 0.4 Å. In our tests DD-RSH-CAM gives Cu₂O its measured gap, but makes those of CuCl, CuBr and CuI 0.5 to 0.8 eV too wide.", "A charge of +2 isn't counted, since its last carriers may belong to the host, and stay near the defect only in so small a cell. But it may be a real state of the defect.", "As the Fermi level rises through the gap, the defect's charge seems to go from +2 to +1, then −1. (+2/+1) isn't settled, and came out 0.87 eV above the valence-band top and 2.65 eV below the conduction-band bottom. (+1/−1) isn't settled: at a charge of 0, the search for a trapped electron found only one that has at most a quarter of its orbital on any one atom, and whose depth this method can't give. Such a carrier can still be a small polaron that one atom shares with its neighbours. By r²SCAN or r²SCAN+rVV10, with the self-interaction taken out, most that we examined had over two thirds of their orbital on seven atoms. Whatever that state's energy, the charges +1 and −1 cross 2.76 eV above the valence-band top and 0.76 eV below the conduction-band bottom, so the donor level is at least that deep. The charge of −1 may not be stable at all, since the state at a charge of 0 may lie lower.", "Counting from the valence-band top, the study from r²SCAN's energies, in HSE06's gap of 2.6 eV, has (+1/−1) unsettled at 2.17 eV. Not all of that study's levels are settled.", "At a charge of +1, it has 2 O at 2.04 to 2.11 Å and 3 Cu at 2.31 to 2.35 Å. At a charge of +2, with one unpaired electron and 71% of the atoms' spin on three Cu, it has 2 O at 1.96 to 2.08 Å and 2 Cu at 2.31 to 2.38 Å. At a charge of −1, it has 1 O at 2.03 Å and 1 Cu at 2.32 Å, and one Cu atom has moved 1.2 Å away from it.", "At a charge of +2, DD-RSH-CAM leaves a force of 0.8 eV/Å, net of any in the perfect cell, on an atom, so that state might gain up to some tenths of an eV by relaxing."]}, "run_times": {"this_property": ["Our DFT code, r²SCAN DFPT permittivity and Born charges with their ground state (10 atoms, 5×5×5 k-mesh, 5×5×5 k-mesh for the density and further k-points of its own for the field's response): 15 s on 16 vCPUs (AMD EPYC).", "Our DFT code, RPA@r²SCAN dielectric matrix at one q-point with its ground state (10 atoms, 4 k-points, 687 empty bands, 150 eV screening cutoff): 11 s on 16 vCPUs (AMD EPYC).", "Our DFT code, DD-RSH-CAM single point (10 atoms, 75 k-points): 30 s on 16 vCPUs (AMD EPYC).", "Our DFT code, r²SCAN single point (10 atoms, 75 k-points): 9 s on 4 vCPUs (Intel Xeon Platinum 8259CL).", "Our DFT code, HSE06 single point (10 atoms, 75 k-points): 19 s on 16 vCPUs (AMD EPYC).", "Our DFT code, r²SCAN single point with band energies (10 atoms, 5×5×5 k-mesh, bands at 4 k-points): 8 s on 4 vCPUs (AMD EPYC).", "Our DFT code, r²SCAN DFPT Γ-point phonons, permittivity and Born charges with their ground state (10 atoms, 5×5×5 k-mesh, 5×5×5 k-mesh for the density and further k-points of its own for the field's response): 31 s on 16 vCPUs (AMD EPYC).", "pydefect, finite-size charge corrections, 27 runs: 2 to 5 s each on 4 vCPUs (AMD EPYC), summing to 65 s.", "Its runs, timed or not, include those on the perfect crystal, and the semilocal search for the defect's structures."]}}